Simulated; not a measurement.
{"formula": "Ca3AgHf3F20", "space_group": "P6_3/m", "property": "electric field gradients and quadrupole couplings", "method": {"name": "r²SCAN", "program": "dft", "known_error": "In our tests on 74 crystals, none a known magnet or with a U, 83 quadrupole couplings lay typically 10% from the measured ones, but small ones can be far off, and in four salts with nearly degenerate d orbitals Fe's Mössbauer splittings were mostly 1.6 to 3 times too large."}, "notes": ["The gradients are for atoms at rest. Vzz is the tensor's principal value of largest size. A coupling is the size of eQVzz/h, for the isotope's tabulated quadrupole moment Q (Stone, IAEA, INDC(NDS)-0833, 2021). A site's number counts its element's sites in the structure's order.", "Spin–orbit coupling is left out, which can move the gradients at and beside Hf. In our tests it moved some heavy elements' by next to nothing, and Bi's in Bi₂Se₃ by over half.", "The gradients are those of the magnetic state, whose order, uneven filling of the orbitals or slight distortion can give a site a gradient or an asymmetry that the structure's symmetry forbids. Where it makes a site's atoms differ, the largest is given. An NQR line leaves out the hyperfine field of that order, which would split it.", "The remaining notes are on the crystal's structure and ground state.", "r²SCAN can choose the wrong magnetic order, or give one to a crystal that really has none."], "caution": "Some of these results are doubtful; see the notes after them.", "values": {"sites": {"Ag": {"Vzz_1e21_V_per_m2": 25.4, "asymmetry": 0.0}, "Ca": {"Vzz_1e21_V_per_m2": 2.58, "asymmetry": 0.9, "Vzz_axis": "at right angles to c", "isotope": "43Ca", "quadrupole_coupling_size_MHz": 2.54, "highest_NQR_line_MHz": 0.497}, "Hf": {"Vzz_1e21_V_per_m2": 10.7, "asymmetry": 0.56, "isotope": "177Hf", "quadrupole_coupling_size_MHz": 872, "highest_NQR_line_MHz": 181}, "F1": {"Vzz_1e21_V_per_m2": 25.6, "asymmetry": 0.0}, "F2": {"Vzz_1e21_V_per_m2": -0.161, "asymmetry": 0.0}, "F3": {"Vzz_1e21_V_per_m2": 5.54, "asymmetry": 0.25}, "F4": {"Vzz_1e21_V_per_m2": 4.99, "asymmetry": 0.23}, "F5": {"Vzz_1e21_V_per_m2": 5.49, "asymmetry": 0.3}, "F6": {"Vzz_1e21_V_per_m2": 9.97, "asymmetry": 0.54}, "F7": {"Vzz_1e21_V_per_m2": 4.2, "asymmetry": 0.06}}}, "structure": {"cell": {"a": 10.592, "c": 8.427}, "sites": [["Ag", "2a", 0, 0, 0.25], ["Ca", "6h", 0.1641, 0.4334, 0.25], ["Hf", "6h", 0.4154, 0.2775, 0.25], ["F", "2b", 0, 0, 0], ["F", "2c", "1/3", "2/3", 0.25], ["F", "6h", 0.0331, 0.7998, 0.25], ["F", "6h", 0.0589, 0.5873, 0.25], ["F", "6h", 0.2823, 0.0575, 0.25], ["F", "6h", 0.5507, 0.1845, 0.25], ["F", "12i", 0.1446, 0.4259, 0.5143]], "relaxed_in": "r²SCAN", "starting_structure": "a calculated one from the Materials Project"}, "ground_state": {"method": "r²SCAN", "program": "dft", "energy_above_hull_meV_per_atom": 13, "magnetic_order": "antiferromagnetic"}, "notes_on_the_results": {"notes": ["Where the asymmetry is near 1, Vzz's sign and axis say little.", "The remaining notes are on the crystal's structure and ground state.", "Without a U, the gap in r²SCAN of a compound with moments on an open d shell can be several times too narrow."]}, "run_times": {"this_property": ["r²SCAN single point with electric field gradients (54 atoms, 80 k-points, spin-polarised): 3.4 min on 16 vCPUs (Intel Xeon)."]}}